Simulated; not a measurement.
{"formula": "SrFeGe2", "space_group": "P2_1/m", "property": "electric field gradients and quadrupole couplings", "method": {"name": "r²SCAN", "program": "dft", "known_error": "In our tests on 74 crystals, none a known magnet or with a U, 83 quadrupole couplings lay typically 10% from the measured ones, but small ones can be far off, and in four salts with nearly degenerate d orbitals Fe's Mössbauer splittings were mostly 1.6 to 3 times too large."}, "notes": ["The gradients are for atoms at rest. Vzz is the tensor's principal value of largest size. A coupling is the size of eQVzz/h, for the isotope's tabulated quadrupole moment Q (Stone, IAEA, INDC(NDS)-0833, 2021). A site's number counts its element's sites in the structure's order.", "The gradients are those of the magnetic state, whose order, uneven filling of the orbitals or slight distortion can give a site a gradient or an asymmetry that the structure's symmetry forbids. Where it makes a site's atoms differ, the largest is given. An NQR line leaves out the hyperfine field of that order, which would split it.", "The remaining notes are on the crystal's structure and ground state.", "r²SCAN puts the magnetic metals Cr, Fe and Co too low in energy beside many of their compounds, so one that has been made can seem unstable, most of all where that element is among its competing phases.", "r²SCAN can give a metal moments that are too large, or that the real one lacks, and can choose the wrong order."], "caution": "Some of these results are doubtful; see the notes after them.", "values": {"sites": {"Sr": {"Vzz_1e21_V_per_m2": 1.98, "asymmetry": 0.9, "isotope": "87Sr", "quadrupole_coupling_size_MHz": 14.6, "highest_NQR_line_MHz": 2.26}, "Fe": {"Vzz_1e21_V_per_m2": -4.95, "asymmetry": 0.86}, "Ge1": {"Vzz_1e21_V_per_m2": 9.19, "asymmetry": 0.16, "Vzz_axis": "along b", "isotope": "73Ge", "quadrupole_coupling_size_MHz": 43.5, "highest_NQR_line_MHz": 7.24}, "Ge2": {"Vzz_1e21_V_per_m2": -8.88, "asymmetry": 0.59, "Vzz_axis": "at 60° to its shortest bond (to Fe)", "isotope": "73Ge", "quadrupole_coupling_size_MHz": 42.1, "highest_NQR_line_MHz": 6.81}}}, "structure": {"cell": {"a": 4.566, "b": 4.205, "c": 9.01, "beta": 103.82}, "sites": [["Sr", "2e", 0.0989, 0.25, 0.2053], ["Fe", "2e", 0.3373, 0.25, 0.634], ["Ge", "2e", 0.46, 0.25, 0.9131], ["Ge", "2e", 0.7763, 0.25, 0.506]], "relaxed_in": "r²SCAN", "starting_structure": "a guess, made by putting other elements into another crystal's structure, and relaxing or resizing it with learned potentials"}, "ground_state": {"method": "r²SCAN", "program": "dft", "energy_above_hull_meV_per_atom": 121, "magnetic_order": "antiferromagnetic"}, "notes_on_the_results": {"notes": ["By Löwdin's projections, Ge1's p orbital along the axis of Vzz holds 0.84 electrons, and the two across it 1.06 each on average; Ge2's p orbital along the axis of Vzz holds 1.17 electrons, and the two across it 0.95 each on average. These counts move charge from anions to cations, so they compare only between sites with like neighbours, and to about 0.03 electron. In our tests such counts followed large changes of a gradient, but not always those of about 10%.", "At Sr and Fe, a coarser mesh of k-points may change the gradient by up to a quarter, or by 0.04 × 10²¹ V/m² where it is small.", "Where the asymmetry is near 1, Vzz's sign and axis say little.", "The remaining notes are on the crystal's structure and ground state.", "The crystal's relaxation began in space group Cmcm with 8 atoms in the primitive cell, and didn't keep that symmetry."]}, "run_times": {"this_property": ["r²SCAN single point with electric field gradients, 2 runs (16 atoms, spin-polarised): 58 s (294 k-points) and 2.0 min (560 k-points) on 16 vCPUs (AMD EPYC).", "r²SCAN single point (16 atoms, 294 k-points, spin-polarised): 73 s on 16 vCPUs (AMD EPYC).", "Together these used 67 vCPU-minutes."]}}